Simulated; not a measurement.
{"formula": "MgZn4S5", "space_group": "P3m1", "property": "orbital make-up of the electronic states", "method": {"name": "r²SCAN, with Löwdin's projections of the states", "program": "our DFT code", "known_error": "In our tests on 61 crystals, our DFT code and VASP agreed within 0.05 eV on a centre and 1 point on a share nine times in ten, but another choice of orbitals often changes a share by 10 to 60% of itself, and typically moves a centre by 0.1 eV, or by 0.3 for an early metal's d and 0.7 for a metal's p."}, "notes": ["Our DFT code projects the states on free atoms' orbitals, made orthogonal by Löwdin's method, and our own script averages over energy, so counts and shares are approximate.", "A shell's centre is the mean energy of the middle 80% of its filled states, over all its element's atoms, and its marks are the means around their 10% and 90% points. Its count includes its share of the bonds, so a formally empty shell has one too.", "In our tests against measurement (in arXiv:1505.05245 and arXiv:2007.11150), r²SCAN put the d states of Zn and Cd 1.6 to 3.2 eV too high.", "Energies are from the valence-band top, and states are counted down to −17 eV. A shell may have gaps between its marks, so its centre is a mean and needn't be a level. Weight in a distant band can pull a mark far out, and the centre too.", "The shares of the highest filled and the lowest empty state are means over any states that are degenerate with them. Those within 0.3 eV can differ, since a flatter band nearby can outweigh that state.", "The remaining notes are on the crystal's structure and ground state.", "The gap in r²SCAN is typically 20 to 30% too narrow, by our tests."], "caution": "Some of these results are doubtful; see the notes after them.", "values": {"filled_shells": {"Zn 3d": {"electrons_per_atom": 10.0, "centre_eV": -6.05, "lower_mark_eV": -6.4, "upper_mark_eV": -5.2}, "S 3p": {"electrons_per_atom": 5.3, "centre_eV": -2.4, "lower_mark_eV": -5.3, "upper_mark_eV": -0.9}}, "shares_within_0.3_eV_of_the_valence_band_top_percent": {"S 3p": 89, "Zn 3d": 9, "the rest": 2}, "shares_within_0.3_eV_of_the_conduction_band_bottom_percent": {"S 3p": 6, "the rest": 94}, "shares_of_the_highest_filled_state_percent": {"S 3p": 89, "Zn 3d": 9, "the rest": 1}, "shares_of_the_lowest_empty_state_percent": {"S 3p": 1, "the rest": 99}}, "structure": {"cell": {"a": 3.844, "c": 31.549}, "sites": [["Mg", "1a", 0, 0, 0], ["Mg", "1a", 0, 0, 0.2048], ["Zn", "1a", 0, 0, 0.4055], ["Zn", "1a", 0, 0, 0.6023], ["Zn", "1a", 0, 0, 0.7991], ["Zn", "1b", "1/3", "2/3", 0.1022], ["Zn", "1b", "1/3", "2/3", 0.3071], ["Zn", "1b", "1/3", "2/3", 0.5039], ["Zn", "1b", "1/3", "2/3", 0.7007], ["Zn", "1b", "1/3", "2/3", 0.8974], ["S", "1a", 0, 0, 0.1269], ["S", "1a", 0, 0, 0.3313], ["S", "1a", 0, 0, 0.5281], ["S", "1a", 0, 0, 0.7249], ["S", "1a", 0, 0, 0.9221], ["S", "1b", "1/3", "2/3", 0.0283], ["S", "1b", "1/3", "2/3", 0.2331], ["S", "1b", "1/3", "2/3", 0.4297], ["S", "1b", "1/3", "2/3", 0.6265], ["S", "1b", "1/3", "2/3", 0.8233]], "relaxed_in": "r²SCAN", "starting_structure": "a calculated one from the Alexandria database"}, "ground_state": {"method": "r²SCAN", "program": "our DFT code", "energy_above_hull_meV_per_atom": 17, "magnetic_order": "none"}, "notes_on_the_results": {"notes": ["The rest of the states lies in shells that aren't named, such as most elements' outer s, or in no orbital, as between the atoms. At the conduction-band bottom it is so large that the named shells are a poor description. Most metals' empty p shells aren't projected on, so their neighbours' counts and shares take in part of that weight."]}, "run_times": {"this_property": ["Our DFT code, r²SCAN single point with density of states (20 atoms, 192 k-points, 867-point k-mesh for the density of states): 60 s on 16 vCPUs (AMD EPYC)."]}}